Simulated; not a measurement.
{"formula": "YNbSi", "space_group": "P4/nmm", "property": "relaxed structure and formation energy", "method": {"name": "r²SCAN", "program": "dft", "known_error": "On alloys and other crystals with few anions or none in our tests, it missed measured formation enthalpies by 0.05 eV per atom and volumes by 1.5% on average. Its competing phases and elements may have used any of our builds. Put on one zero, their energies agreed within 0.13 meV per atom in nine of ten, but about one magnetic run in fifty ended in another state."}, "notes": ["A learned potential took the relaxation's first steps, and DFT finished it. No distortion of lower symmetry was looked for, except any that an order of spins or orbitals brings, so the crystal may be unstable against one.", "The hull is built from a list of measured and predicted phases of these elements, in the same method. Most of those were relaxed by a learned potential and then loosely by DFT, which in a few left the potential's cell as it was.", "In our tests the cohesive energies of 22 transition metals missed by 0.4 eV per atom on average, and a compound carries its elements' errors in proportion.", "The states at the Fermi level are averaged over about 0.1 eV.", "The formation energy is relative to hcp Y (ferromagnetic in r²SCAN, unlike the real metal; the moments lower that metal by about 40 meV per Y atom), bcc Nb and diamond Si.", "Our list of phases has no other structure of this formula, so none was compared.", "r²SCAN can give a metal moments that are too large, or that the real one lacks, and can choose the wrong order."], "values": {"formation_energy_eV_per_atom": -0.717, "energy_above_hull_meV_per_atom": 0, "cohesive_energy_eV_per_atom": 5.79, "band_gap_eV": 0.0, "states_at_fermi_level_per_eV_per_atom": 0.35, "unenhanced_sommerfeld_coefficient_mJ_per_K2_per_mol_of_atoms": 0.82, "density_g_per_cm3": 5.57, "volume_Å3_per_atom": 20.86, "magnetic_order": "ferromagnetic", "kind_of_order_is_decided_in_this_method": true, "net_moment_μB_per_formula_unit": 0.67, "dimensions_of_bonding": 3, "is_polar": false, "nearest_neighbours_Å": {"Nb–Si": 2.72, "Y–Si": 2.97}, "neighbours": {"Y": "5 Si (4 at 2.97 and 1 at 3.22 Å), 4 Nb at 3.41 Å and 4 Y at 3.64 Å", "Nb": "4 Si at 2.72 Å, 4 Nb at 2.83 Å and 4 Y at 3.41 Å", "Si": "4 Nb at 2.72 Å and 5 Y (4 at 2.97 and 1 at 3.22 Å)"}, "shortest_distances_of_other_pairs_Å": {"Si–Si": 4.0}, "lowest_mixture_of_other_formulas": [{"formula": "Y5Si3", "space_group": "P6_3/mcm", "share_of_atoms": 0.533, "formation_energy_eV_per_atom": -0.784, "structure_is_from": "the Materials Project"}, {"formula": "Nb5Si3", "space_group": "I4/mcm", "share_of_atoms": 0.356, "formation_energy_eV_per_atom": -0.738, "structure_is_from": "the Materials Project"}, {"formula": "Nb", "share_of_atoms": 0.111}], "energy_above_that_mixture_meV_per_atom": -37}, "structure": {"origin_choice": 2, "cell": {"a": 3.997, "c": 7.833}, "sites": [["Y", "2c", 0.25, 0.25, 0.3532], ["Nb", "2a", 0.75, 0.25, 0], ["Si", "2c", 0.25, 0.25, 0.7641]], "relaxed_in": "r²SCAN", "before_relaxation": {"source": "a calculated one from the Open Quantum Materials Database", "space_group": "P4/nmm", "origin_choice": 2, "cell": {"a": 4.006, "c": 7.794}, "sites": [["Y", "2c", 0.25, 0.25, 0.3531], ["Nb", "2a", 0.75, 0.25, 0], ["Si", "2c", 0.25, 0.25, 0.7612]]}}, "notes_on_the_results": {"notes": ["The relaxed crystal is itself among the listed phases, one from OQMD."]}, "run_times": {"relaxation_and_ground_state": ["The learned potential PET-MAD, first guess at the structure, which DFT may not use (6 atoms): 14 s on 4 vCPUs (AMD EPYC).", "r²SCAN single point, 9 runs: from 8 s (6 atoms, 64 k-points, spin-polarised) to 24 s (12 atoms, 196 k-points, spin-polarised, light settings) on 4 vCPUs (AMD EPYC), summing to 2.2 min.", "r²SCAN single point, 4 runs (spin-polarised): from 8 s (12 atoms, 192 k-points, light settings) to 27 s (24 atoms, 96 k-points, light settings) on 16 vCPUs (AMD EPYC), summing to 69 s.", "r²SCAN relaxation (6 atoms, 294 k-points, spin-polarised, 6 steps): 10 s on 16 vCPUs (AMD EPYC).", "r²SCAN single point with band energies (6 atoms, 784 k-points, bands at 178 k-points, spin-polarised): 10 s on 16 vCPUs (AMD EPYC).", "Together these used 33 vCPU-minutes."]}}